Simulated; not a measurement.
{"formula": "BaIr2P2", "space_group": "P3_221", "property": "Bader charges", "method": {"name": "r²SCAN, with Bader's analysis of the density", "program": "our DFT code", "known_error": "In our tests on over 100 crystals, our DFT code's and VASP's mean charges of an element differed by 0.01 e in the median, and by about 0.3 e at most, in perchlorates, where our DFT code's match a calculation with all the electrons."}, "notes": ["Sites are numbered by element in the order of the structure's list, and are given only where an element's atoms differ by 0.05 e or more.", "A Bader charge is not an oxidation state: in a salt it's usually smaller, and in an alloy it also counts how the atoms share the space.", "Our own script averages the atoms' charges, and gives any maximum of the density on a bond between two like atoms of a non-metal or metalloid to those atoms.", "The values leave out spin–orbit coupling.", "The remaining notes are on the crystal's structure and ground state.", "The ground state's two gaps alone don't show whether spin–orbit coupling has inverted the bands.", "With spin–orbit coupling a gap in r²SCAN is usually too narrow, unless the bands are inverted, so it needn't be nearer the real one than the gap without."], "caution": "The crystal's structure or ground state is in some doubt; see the notes after the results.", "values": {"mean_charges_e": {"Ba": 1.31, "Ir": -0.43, "P": -0.22}, "charges_of_unlike_sites_e": {"Ir1": -0.37, "Ir2": -0.5}, "mean_basin_volumes_Å3": {"Ba": 23.4, "Ir": 21.0, "P": 16.3}}, "structure": {"cell": {"a": 6.851, "c": 7.23}, "sites": [["Ba", "3a", 0.4052, 0, "2/3"], ["Ir", "3a", 0.8788, 0, "2/3"], ["Ir", "3b", 0.4937, 0, "1/6"], ["P", "6c", 0.1297, 0.7909, 0.0412]], "relaxed_in": "r²SCAN", "starting_structure": "a guess, made by putting other elements into another crystal's structure, and relaxing or resizing it with learned potentials"}, "ground_state": {"method": "r²SCAN", "program": "our DFT code", "energy_above_hull_meV_per_atom": 25, "magnetic_order": "none"}, "notes_on_the_results": {"notes": ["The remaining notes are on the crystal's structure and ground state.", "The crystal lies 25 meV per atom above another structure of this formula, one from Alexandria in space group C2/c.", "In r²SCAN, a gap as narrow as this crystal's is often half the real one, or less."]}, "run_times": {"this_property": ["Our DFT code, r²SCAN single point with Bader charges (15 atoms, 144 k-points): 49 s on 4 vCPUs (Intel Xeon)."]}}